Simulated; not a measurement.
{"formula": "BiTeAt", "space_group": "P3m1", "property": "orbital make-up of the electronic states", "method": {"name": "r²SCAN+rVV10, with Löwdin's projections of the states", "program": "our DFT code", "known_error": "In our tests on 61 crystals, our DFT code and VASP agreed within 0.05 eV on a centre and 1 point on a share nine times in ten, but another choice of orbitals often changes a share by 10 to 60% of itself, and typically moves a centre by 0.1 eV, or by 0.3 for an early metal's d and 0.7 for a metal's p."}, "notes": ["Our DFT code projects the states on free atoms' orbitals, made orthogonal by Löwdin's method, and our own script averages over energy, so counts and shares are approximate.", "A shell's centre is the mean energy of the middle 80% of its filled states, over all its element's atoms, and its marks are the means around their 10% and 90% points. Its count includes its share of the bonds, so a formally empty shell has one too.", "Energies are from the valence-band top, and states are counted down to −17 eV. A shell may have gaps between its marks, so its centre is a mean and needn't be a level. Weight in a distant band can pull a mark far out, and the centre too.", "The shares of the highest filled and the lowest empty state are means over any states that are degenerate with them. Those within 0.3 eV can differ, since a flatter band nearby can outweigh that state.", "The rest of the states lies in shells that aren't named, such as most elements' outer s, or in no orbital, as between the atoms.", "These states are calculated without spin–orbit coupling, which would split At 6p, Bi 6p and Te 5p, and could mix or swap the make-up of the band edges.", "The remaining notes are on the crystal's structure and ground state.", "Nearly all the compounds of At from which the hull is built are copies of like elements' compounds, so a missing competing phase is likelier than usual.", "Spin–orbit coupling, left out unless a result names it, is strong in At. In our r²SCAN tests it raised four astatides' formation energies by 0.2 eV per At atom, lowered KAtF₄'s by as much, and narrowed the astatides' gaps by up to 0.9 eV.", "The ground state's two gaps alone don't show whether spin–orbit coupling has inverted the bands.", "Without spin–orbit coupling, the gap in r²SCAN+rVV10 of a compound of Pb, Bi or Po can be far wider than the real one, as it is in PbTe and Bi₂Te₃.", "With spin–orbit coupling a gap in r²SCAN+rVV10 is usually too narrow, unless the bands are inverted, so it needn't be nearer the real one than the gap without."], "structure": {"cell": {"a": 4.392, "c": 7.076}, "sites": [["Bi", "1a", 0, 0, 0], ["Te", "1b", "1/3", "2/3", 0.2387], ["At", "1c", "2/3", "1/3", 0.6922]], "relaxed_in": "r²SCAN+rVV10", "starting_structure": "a guess, made by putting other elements into another crystal's structure, with its cell estimated from like compounds, by learned potentials and a fit to DFT's volumes"}, "values": {"filled_shells": {"Bi 6s": {"electrons_per_atom": 2.0, "centre_eV": -10.54, "lower_mark_eV": -12.3, "upper_mark_eV": -4.6}, "Bi 6p": {"electrons_per_atom": 2.6, "centre_eV": null, "lower_mark_eV": null, "upper_mark_eV": -1.5}, "Te 5s": {"electrons_per_atom": 1.9, "centre_eV": -10.42, "lower_mark_eV": -12.2, "upper_mark_eV": -7.5}, "Te 5p": {"electrons_per_atom": 4.3, "centre_eV": -1.95, "lower_mark_eV": -4.4, "upper_mark_eV": -0.5}, "At 6p": {"electrons_per_atom": 5.2, "centre_eV": -1.87, "lower_mark_eV": -3.7, "upper_mark_eV": -0.6}}, "shares_within_0.3_eV_of_the_valence_band_top_percent": {"Te 5p": 54, "At 6p": 31, "Bi 6s": 9, "Bi 6p": 4, "Te 5s": 1, "the rest": 2}, "shares_within_0.3_eV_of_the_conduction_band_bottom_percent": {"Bi 6p": 66, "At 6p": 14, "Te 5s": 7, "Te 5p": 7, "the rest": 6}, "shares_of_the_highest_filled_state_percent": {"Te 5p": 66, "At 6p": 20, "Bi 6s": 11, "the rest": 3}, "shares_of_the_lowest_empty_state_percent": {"Bi 6p": 69, "At 6p": 15, "Te 5s": 10, "the rest": 6}}, "ground_state": {"method": "r²SCAN+rVV10", "program": "our DFT code", "energy_above_hull_meV_per_atom": 0, "magnetic_order": "none"}, "notes_on_the_results": {"notes": ["Part of Bi 6p lies far down, among the s bands, which pull its lower mark down to −8.2 eV, and can pull its centre too, which comes out at −3.22 eV, so neither is given as a value."]}, "run_times": {"this_property": ["Our DFT code, r²SCAN+rVV10 single point with density of states (3 atoms, 196 k-points, 1,800-point k-mesh for the density of states): 41 s on 4 vCPUs (Intel Xeon)."]}}